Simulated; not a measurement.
{"formula": "Hg2GeSiAs4", "space_group": "I-4", "property": "point defect", "of": {"defect": "Al on Ge's site"}, "method": {"name": "HSE06 supercell at one k-point, with the atoms held where r²SCAN+rVV10 left them after a search in PBEsol, and corrected for its size", "program": "VASP 6.6.1, with our DFT code for the band gap and the permittivities, and pydefect 0.10.1 for the correction", "known_error": "Only two deep acceptors' levels were checked, which were 0.06 and 0.13 eV deeper than measured; those tests had no host whose gap r²SCAN closes."}, "caution": "Some of these results are doubtful; see the notes after them.", "structure": {"cell": {"a": 5.916, "c": 11.156}, "sites": [["Hg", "2a", 0, 0, 0], ["Hg", "2c", 0, 0.5, 0.25], ["Ge", "2b", 0, 0, 0.5], ["Si", "2d", 0, 0.5, 0.75], ["As", "8g", 0.2171, 0.2558, 0.6277]], "relaxed_in": "r²SCAN+rVV10", "starting_structure": "a calculated one from the Open Quantum Materials Database"}, "values": {"host_band_gap_eV": 0.09, "stable_charges": [0, -1], "transition_levels": [{"charges": "0/-1", "above_valence_band_eV": 0.04, "below_conduction_band_eV": 0.05, "kind": "shallow acceptor"}]}, "ground_state": {"method": "r²SCAN+rVV10", "program": "our DFT code", "energy_above_hull_meV_per_atom": 47, "magnetic_order": "none"}, "notes_on_the_results": {"notes": ["Charges from +1 to −1 were calculated, in a supercell of 48 atoms whose images lie 10.9 Å apart. There, at one mean-value k-point, away from Γ, VASP relaxed nine defect structures with PBEsol, and then, with r²SCAN+rVV10, the best at each charge that the defect held. A relaxation stops, often at its first step in the second functional, once it is predicted to gain under 4 meV more in the first or 8 meV in the second, and that gain is counted. One that runs out of steps may have up to 50 meV left. The size correction (after Kumagai and Oba) uses a static permittivity of 24, from our DFT code's perturbation theory with r²SCAN. That functional gives this crystal next to no gap, so the permittivity is a rough one, from a coarse k-mesh that avoids the points of high symmetry.", "VASP then ran HSE06 on two of the defect's structures and on the perfect cell, with the atoms held. Those are the states that were stable in r²SCAN or might become so, and the hybrid hasn't tested any other charge. The valence-band top is the perfect cell's highest level, moved by r²SCAN's step from its k-point to the true top, and the gap of 0.1 eV is HSE06's by our DFT code. Spin–orbit coupling is left out, and may narrow that gap by up to a few tenths of an eV.", "As the Fermi level rises through the gap, the defect's charge goes from 0 to −1. (0/−1) is shallow: no deeper state of its hole was found, and a hydrogen-like model with a calculated band mass of 1.7 free-electron masses binds it by roughly 0.04 eV. No positive state was found to be stable in the gap.", "Counting from the valence-band top, the study from r²SCAN+rVV10's energies, in the same gap, has (0/−1) shallow, about 0.04 eV from the valence-band top by a hydrogen-like model.", "At a charge of −1, it has 4 As at 2.43 Å, where Ge had 4 As at 2.44 Å.", "In HSE06 some of the charge is in a band at a charge of 0, so that state is left out.", "These further numbers aren't settled. A state at a charge of 0 isn't counted, since some of the charge is in a band. If it is counted, then by HSE06's own states, at 0 and −1, (0/−1) lies 0.17 eV inside the valence band. The energy of so spread a hole depends on the cell. At its one k-point, the perfect crystal's highest filled level lies 0.44 eV below the valence-band top, and the hole gains up to 0.11 eV by exchange with itself.", "With so narrow a gap in r²SCAN the bands are far from parabolic, so the band mass is rough, and so is a shallow level's depth. Only the nearest neighbours are listed, so longer bonds may be left out.", "A shallow level's depth isn't the hybrid's own, since the model takes its mass and permittivity from the study in r²SCAN. The level (0/−1) lies so near the conduction-band bottom that the charge −1 may not be stable.", "In r²SCAN+rVV10 the crystal's bands meet or nearly do, so its step to the valence-band top is rough.", "The remaining notes are on the crystal's structure and ground state.", "The ground state's bands, in r²SCAN+rVV10, touch or overlap only slightly, and that functional can close a real gap."]}, "run_times": {"this_property": ["Our DFT code, r²SCAN single point, 2 runs (8 atoms): 8 s (4×4×4 k-mesh) and 14 s (200 k-points) on 4 vCPUs (AMD EPYC).", "Our DFT code, r²SCAN single point with band energies, 5 runs (8 atoms): from 7 s (5×5×5 k-mesh, bands at 4 k-points) to 30 s (128 k-points, bands at 98 k-points) on 4 vCPUs (AMD EPYC), summing to 80 s.", "Our DFT code, r²SCAN single point with band energies (8 atoms, 128 k-points, bands at 545 k-points): 30 s on 16 vCPUs (AMD EPYC).", "Our DFT code, HSE06 single point with band energies, 4 runs (8 atoms, 75 k-points, bands at 3 k-points): 66 s to 1.8 min each on 16 vCPUs (AMD EPYC), summing to 5.3 min.", "Our DFT code, r²SCAN DFPT permittivity and Born charges with their ground state (8 atoms, 4×4×4 k-mesh): 3.0 min on 16 vCPUs (AMD EPYC).", "Our DFT code, r²SCAN DFPT Γ-point phonons with their ground state (8 atoms, 4×4×4 k-mesh): 11 min on 16 vCPUs (AMD EPYC).", "pydefect, finite-size charge corrections, 9 runs: 2 to 3 s each on 4 vCPUs (AMD EPYC), summing to 20 s.", "Its runs, timed or not, include those on the perfect crystal, and the semilocal search for the defect's structures."]}}